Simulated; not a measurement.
{"formula": "Ba2Ca3Si7", "space_group": "P-62m", "property": "orbital make-up of the electronic states", "method": {"name": "r²SCAN, with Löwdin's projections of the states", "program": "our DFT code", "known_error": "In our tests on 61 crystals, our DFT code and VASP agreed within 0.05 eV on a centre and 1 point on a share nine times in ten, but another choice of orbitals often changes a share by 10 to 60% of itself, and typically moves a centre by 0.1 eV, or by 0.3 for an early metal's d and 0.7 for a metal's p."}, "notes": ["Our DFT code projects the states on free atoms' orbitals, made orthogonal by Löwdin's method, and our own script averages over energy, so counts and shares are approximate.", "A shell's centre is the mean energy of the middle 80% of its filled states, over all its element's atoms, and its marks are the means around their 10% and 90% points. Its count includes its share of the bonds, so a formally empty shell has one too.", "Energies are from the Fermi level, and states are counted down to −17 eV. A shell may have gaps between its marks, so its centre is a mean and needn't be a level. Weight in a distant band can pull a mark far out, and the centre too.", "Densities of states are of both spins, and are converged to about 5%, except beside narrow peaks and in dips. Those at the Fermi level are averaged over about 0.1 eV, so beside a steep edge they take in its tail.", "The rest of the states lies in shells that aren't named, such as most elements' outer s, or in no orbital, as between the atoms. Most metals' empty p shells aren't projected on, so their neighbours' counts and shares take in part of that weight.", "The empty d shells of Ba and Ca are projected on for the shares, and not for the counts.", "The d shells of Ba and Ca are wide enough to take in part of the neighbours' states, so their weight at the Fermi level can be too high.", "These states are calculated without spin–orbit coupling, which would split Ba 5p."], "structure": {"cell": {"a": 9.163, "c": 4.077}, "sites": [["Ba", "2c", "1/3", "2/3", 0], ["Ca", "3g", 0.2511, 0, 0.5], ["Si", "1a", 0, 0, 0], ["Si", "3f", 0.7409, 0, 0], ["Si", "3g", 0.5972, 0, 0.5]], "relaxed_in": "r²SCAN", "starting_structure": "a calculated one, made by putting other elements into a structure from the Materials Project or the Crystallography Open Database and relaxing it with the learned potential PET-OMat"}, "values": {"filled_shells": {"Ba 5p": {"electrons_per_atom": 6.0, "centre_eV": -13.6, "lower_mark_eV": -13.8, "upper_mark_eV": -12.7}, "Si 3p": {"electrons_per_atom": 3.4, "centre_eV": -3.06, "lower_mark_eV": -7.7, "upper_mark_eV": -0.8}}, "states_at_the_fermi_level_per_eV_per_atom": 0.24, "mean_states_per_eV_per_atom_in_ranges_from_the_fermi_level": {"−1.5 to 0 eV": 0.37, "−0.3 to 0 eV": 0.31, "0 to 0.3 eV": 0.32, "0 to 1.5 eV": 0.38}, "shares_at_the_fermi_level_percent": {"Si 3p": 33, "Ca 3d": 25, "Ba 5d": 21, "the rest": 20}, "states_at_the_fermi_level_per_eV_per_atom_of_its_element": {"Ba 5d": 0.3, "Ca 3d": 0.25, "Si 3p": 0.14}}, "ground_state": {"method": "r²SCAN", "program": "our DFT code", "energy_above_hull_meV_per_atom": 3, "magnetic_order": "none"}, "notes_on_the_results": {"notes": ["Within 1.5 eV of the Fermi level the density of states, per eV and atom and averaged over about 0.1 eV, is highest (0.65) at −0.55 eV. It stays above half of that from −0.78 to −0.18 eV. Within 1.5 eV of the Fermi level it is lowest (0.20) at the lower end of that range."]}, "run_times": {"this_property": ["Our DFT code, r²SCAN single point with density of states, 2 runs (12 atoms, 225 k-points, 1,296-point k-mesh for the density of states): 25 to 28 s each on 16 vCPUs (AMD EPYC).", "Of these, the runs added for the analysis of the shells (methods run: r²SCAN) used 7.5 vCPU-minutes.", "Of these, the runs added for the analysis of the Fermi level (methods run: r²SCAN) used 6.7 vCPU-minutes.", "A calculation may also rest on runs that weren't added for it."]}}